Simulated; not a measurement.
{"formula": "CaLa2HfO6", "space_group": "R3", "property": "dielectric response", "method": {"name": "r²SCAN perturbation theory, at 0 K", "program": "dft", "known_error": "In our tests against measurements, in r²SCAN, electronic permittivities under 5, in transition metals' compounds, were typically 10% off (4 crystals), and static ones from 20 to 40 were 16% off (20, mostly measured at room temperature)."}, "notes": ["The indices and the reflectance, at normal incidence, hold well below the gap and above the vibrations, and the polarisability is by Clausius and Mossotti's relation. A single permittivity is a mean over directions, and the single index and the reflectance follow from the mean electronic permittivity. The principal indices are listed lowest first, and the birefringence is their spread.", "Tensors have x along a and y in the plane of a and b, and a Born tensor is that of the atom at its site's listed position, with a row for each direction of the field. An element's sites are numbered in the structure's order.", "The listed frequencies are harmonic, at Γ and transverse, with each degenerate set given once. Stability away from Γ wasn't calculated.", "The static permittivity is for a cell that keeps its shape, so it leaves out any part from a piezoelectric strain.", "The values leave out spin–orbit coupling.", "The remaining notes are on the crystal's structure and ground state.", "The gap in r²SCAN is typically 20 to 30% too narrow, by our tests."], "values": {"static_permittivity": 21.0, "electronic_permittivity": 4.16, "ionic_permittivity": 16.9, "refractive_index": 2.04, "principal_refractive_indices": [1.996, 2.06, 2.06], "birefringence": 0.064, "reflectance_below_the_gap": 0.117, "electronic_polarisability_Å3_per_formula_unit": 18.2, "static_permittivity_tensor": [[20.1, 0, 0], [0, 20.1, 0], [0, 0, 23.0]], "electronic_permittivity_tensor": [[4.24, 0, 0], [0, 4.24, 0], [0, 0, 3.98]], "born_charges_e": [{"site": "Ca", "mean": 2.52, "tensor": [[2.59, 0.03, 0], [-0.03, 2.59, 0], [0, 0, 2.38]]}, {"site": "La1", "mean": 4.1, "tensor": [[4.51, -0.25, 0], [0.25, 4.51, 0], [0, 0, 3.28]]}, {"site": "La2", "mean": 4.19, "tensor": [[4.24, -0.03, 0], [0.03, 4.24, 0], [0, 0, 4.08]]}, {"site": "Hf", "mean": 4.79, "tensor": [[4.94, 0.39, 0], [-0.39, 4.94, 0], [0, 0, 4.49]]}, {"site": "O1", "mean": -2.62, "tensor": [[-2.18, 0.12, -0.37], [0.19, -3.18, 0.01], [-0.36, -0.04, -2.48]]}, {"site": "O2", "mean": -2.58, "tensor": [[-2.59, -0.3, -0.53], [-0.27, -2.9, -0.4], [-0.68, -0.49, -2.26]]}], "infrared_active_frequencies_cm-1": [106, 129, 145, 150, 212, 228, 247, 262, 270, 309, 318, 335, 400, 446, 476, 498, 501, 667], "permittivity_that_each_adds": [0.54, 0.19, 2.86, 2.76, 0.1, 1.72, 2.29, 0.23, 0.05, 5.24, 0.02, 0.03, 0.15, 0.31, 0.17, 0.05, 0.17, 0.0], "other_optical_frequencies_cm-1": [], "highest_polar_longitudinal_frequency_cm-1": 669}, "structure": {"cell": {"a": 5.916, "c": 14.684}, "sites": [["Ca", "3a", 0, 0, 0], ["La", "3a", 0, 0, 0.2313], ["La", "3a", 0, 0, 0.73], ["Hf", "3a", 0, 0, 0.5034], ["O", "9b", 0.0325, 0.7429, 0.597], ["O", "9b", 0.0631, 0.3349, 0.1027]], "relaxed_in": "r²SCAN", "starting_structure": "a calculated one from the Alexandria database"}, "ground_state": {"method": "r²SCAN", "program": "dft", "energy_above_hull_meV_per_atom": 27, "magnetic_order": "none"}, "notes_on_the_results": {"notes": ["Of the 16.9 that the ions add to the mean permittivity, 5.24 comes from the vibration at 309 cm⁻¹ (kinetic energy 80% O and 13% Ca), 2.86 from that at 145 cm⁻¹ (64% La, 20% O and 11% Hf) and 2.76 from that at 150 cm⁻¹ (43% La, 30% Hf and 25% O). The lowest vibration that adds 0.1 or more is at 106 cm⁻¹ (80% La and 17% Hf), and adds 0.54. The polar vibrations' mean frequency, weighted by what each adds and taken over inverse squares, is 193 cm⁻¹.", "The lowest optical vibration's kinetic energy is 80% La and 17% Hf, and the highest one's 100% O.", "The remaining notes are on the crystal's structure and ground state.", "The crystal lies 27 meV per atom above another structure of this formula, one from OQMD in space group P2_1/c."]}, "run_times": {"this_property": ["r²SCAN DFPT Γ-point phonons, permittivity and Born charges with their ground state (10 atoms, 4×4×4 k-mesh, further k-points of its own for the field's response): 23 s on 16 vCPUs (Intel Xeon)."]}}